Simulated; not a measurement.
{"formula": "W2TeSe3", "space_group": "P-6m2", "property": "spin–orbit splittings at the band edges", "method": {"name": "r²SCAN with spin–orbit coupling", "program": "dft", "known_error": "In our tests on 11 semiconductors with no atom heavier than tellurium, r²SCAN's split-off energies were typically 5% under the measured ones (in Carrier and Wei, arXiv:cond-mat/0403409), while its gaps are usually too narrow, and its spin splittings have had only one test against measurement (Sakano et al., arXiv:1205.3005)."}, "notes": ["The bands, and so the gap, were made self-consistent with spin–orbit coupling, with no atom moved.", "The remaining notes are on the crystal's structure and ground state.", "Without spin–orbit coupling, a narrow gap in r²SCAN+rVV10 of a compound of Sb, Te, Hg or Tl can be too wide as well as too narrow.", "With spin–orbit coupling a gap in r²SCAN+rVV10 is usually too narrow, so it needn't be nearer the real one than the gap without."], "values": {"r²SCAN_gap_without_the_coupling_eV": 0.87, "r²SCAN_gap_with_the_coupling_eV": 0.63, "valence_top_at": "K", "conduction_bottom_at": "K", "valence_spin_splitting_meV": 390, "conduction_spin_splitting_meV": 7}, "structure": {"cell": {"a": 3.355, "c": 26.867}, "sites": [["W", "1a", 0, 0, 0], ["W", "1b", 0, 0, 0.5], ["W", "2h", "1/3", "2/3", 0.2429], ["Te", "2h", "1/3", "2/3", 0.4302], ["Se", "2g", 0, 0, 0.1816], ["Se", "2g", 0, 0, 0.3042], ["Se", "2h", "1/3", "2/3", 0.0613]], "relaxed_in": "r²SCAN+rVV10", "starting_structure": "a calculated one from the Alexandria database"}, "ground_state": {"method": "r²SCAN+rVV10", "program": "dft", "energy_above_hull_meV_per_atom": 33, "magnetic_order": "none"}, "notes_on_the_results": {"notes": ["Without the coupling, the conduction edge at K has three levels within 2.9 meV. With it, the second pair of levels there lies 6.9 meV higher than the first, and the third 32 meV higher. The closest fit to one threefold level has a split-off energy of 23 meV. That doesn't count as a value, since the fit misses one of the levels by 6.2 meV.", "Without the coupling, the valence edge isn't a threefold level that lies clear of the other bands, so it gets no split-off energy.", "Spins at the valence edge: the band's two branches lie 388 meV apart, with their spins along [0 0 1]. The edge is a valley away from the k-points at which time reversal makes them meet, so it has no linear coefficient. Of such points the band comes nearest to the edge at M, 247 meV lower, near which its branches part by 2αk, with α of 1.59 eV Å along [0 1 0] and next to nothing across it.", "Spins at the conduction edge: the next level's spin isn't opposed to the edge's. The edge and the nearest level with an opposed spin lie 6.9 meV apart. The edge is a valley away from the k-points at which time reversal makes them meet, so it has no linear coefficient."]}, "run_times": {"this_property": ["r²SCAN single point, 2 runs (12 atoms): 10 s (49 k-points) and 19 s (242 k-points) on 4 vCPUs (AMD EPYC).", "r²SCAN single point with band energies (12 atoms, 162 k-points, bands at 66 k-points): 14 s on 16 vCPUs (AMD EPYC).", "r²SCAN single point with band energies (12 atoms, 162 k-points, bands at 11 k-points): 25 s on 4 vCPUs (AMD EPYC).", "r²SCAN+SOC single point with band energies (12 atoms, 64 k-points, with a search for the band edges over many further k-points): 39 s on 16 vCPUs (AMD EPYC).", "Together these used 18 vCPU-minutes."]}}